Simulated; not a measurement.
{"formula": "Sb2S3", "space_group": "Pnma", "property": "a dopant's or impurity's charge states, levels and formation energy", "of": {"defect": "Zn on Sb's site", "site": ["Sb", "4c", 0.029, 0.25, 0.1735]}, "series": ["Guests on Sb's site in Sb2S3 (Pnma)", "Zn on Sb's site in different crystals"], "results": {"r²SCAN+rVV10": {"method": {"name": "r²SCAN+rVV10 supercell at one k-point, searched from several starting structures in PBEsol, corrected for its size, and set against HSE06's band edges, with the energies of the states that are stable or nearly so from a larger supercell of 120 atoms at four k-points", "program": "VASP 6.6.1 for the supercells and the alignment of the band edges, and our DFT code for the host's permittivities, gap in HSE06 and competing phases, with our own scripts for the search, the relaxations and the size correction", "known_error": "As it's run here, 23 levels of single acceptors were 0.20 eV from measured ones on average, or 48% of their mean depth, and mostly too deep. It gave no value for 1 more, which may be the harder ones. The tests of the method as it's run here weren't blind: the calculation, and our rules for which values count, were refined after results on those cases had been seen, though nothing was fitted to them. With earlier builds and no larger supercell, a blind test missed our pass mark on 15 acceptors, whose depths were 0.20 eV from measured ones on average (75% of the mean depth), and mostly too large. Formation energies were checked only for 8 interstitial 3d metals in Si, and were 0.43 eV (16%) from measured ones on average, and mostly too low.", "formation_energies": "They are VASP's, all lowered by 0.02 eV, which is our DFT code's difference from it on single points at a charge of −1, each with its own elements. That is because VASP's PAW files here are lighter."}, "values": {"host_band_gap_in_HSE06_eV": 1.83, "stable_charges": [1, -1], "transition_levels": [{"charges": "+1/-1", "above_valence_band_eV": 0.58, "below_conduction_band_eV": 1.25}], "formation_energy_with_fermi_level_at_valence_band_top_eV": {"+1": 0.49, "-1": 1.65}, "formation_energy_with_fermi_level_in_mid_gap_eV": 0.74, "growth_for_these_energies": {"favours_the_defect": "most", "chemical_potentials_from_elements_at_0_K_eV": {"Zn": -1.95, "Sb": -0.8}, "in_equilibrium_with": ["elemental S", "solid ZnS from the Materials Project"]}}, "bader_charges": {"method": "Bader's partition of r²SCAN+rVV10's density in our DFT code, on VASP's structures and spins, in units of e. They are usually much smaller than formal charges.", "by_the_cell's_charge": {"+1": {"guest": 0.97, "atom_that_it_replaces": 1.28, "nearest_neighbours": [{"element": "S", "count": 4, "mean_charge": -0.77, "in_the_perfect_crystal": -0.87}]}, "−1": {"guest": 0.93, "atom_that_it_replaces": 1.28, "nearest_neighbours": [{"element": "S", "count": 3, "mean_charge": -0.9, "in_the_perfect_crystal": -0.85}]}}}, "second_code": {"method": "Our DFT code repeated the stable states in r²SCAN+rVV10 as single points on VASP's structures and spins, with its own PAW files and its own energies of the elements. It then searched each for a lower electronic state, with the spin free and the atoms held. The structures, the band edges, any change in a larger supercell and any hydrogen-like estimate are taken from the first calculation, so those aren't checked.", "levels_above_valence_band": {"(+1/−1)": {"VASP_eV": 0.58, "dft_eV": 0.58, "difference_as_percent_of_the_gap": -0.1}}, "formation_energy_from_the_elements_in_mid_gap": {"VASP_eV": -0.4, "dft_eV": -0.42, "difference_as_percent": -4.0}, "search_by_charge": {"+1": "It found no state more than 0.05 eV lower.", "−1": "It found no state more than 0.05 eV lower."}}}, "HSE06": {"method": {"name": "HSE06 supercell at one k-point, with the atoms relaxed from where r²SCAN+rVV10 left them after a search in PBEsol, and corrected for its size, with r²SCAN+rVV10's changes of energy in a larger supercell of 120 atoms at four k-points", "program": "Our DFT code, after the semilocal runs in VASP 6.6.1, with our own scripts for the search, the relaxations and the size correction", "known_error": "As it's run here, 22 levels of single acceptors were 0.12 eV from measured ones on average, or 29% of their mean depth. It gave no value for 2 more, which may be the harder ones. The tests of the method as it's run here weren't blind: the calculation, and our rules for which values count, were refined after results on those cases had been seen, though nothing was fitted to them."}, "values": {"host_band_gap_eV": 1.84, "stable_charges": [1, -1], "transition_levels": [{"charges": "+1/-1", "above_valence_band_eV": 0.61, "below_conduction_band_eV": 1.23}]}}, "DD-RSH-CAM": {"method": {"name": "DD-RSH-CAM supercell at one k-point, with the atoms relaxed from where r²SCAN+rVV10 left them after a search in PBEsol, and corrected for its size, with r²SCAN+rVV10's changes of energy in a larger supercell of 120 atoms at four k-points", "program": "Our DFT code, after the semilocal runs in VASP 6.6.1, with our own scripts for the search, the relaxations and the size correction", "known_error": "As it's run here, 20 levels of single acceptors were 0.53 eV from measured ones on average, or 122% of their mean depth, and mostly too deep. We count that as a miss. It gave no value for 4 more, which may be the harder ones. The tests of the method as it's run here weren't blind: the calculation, and our rules for which values count, were refined after results on those cases had been seen, though nothing was fitted to them."}, "values": {"host_band_gap_eV": 1.81, "stable_charges": [1, -1], "transition_levels": [{"charges": "+1/-1", "above_valence_band_eV": 0.61, "below_conduction_band_eV": 1.2}]}}}, "agreement": "The functionals r²SCAN+rVV10, HSE06 and DD-RSH-CAM agree that this defect can turn positive (a donor level) or negative (an acceptor level), and that it is stable at a charge of +1 and −1. A level counts here however deep it is, and needn't dope the crystal. The one level that can be compared is (+1/−1): r²SCAN+rVV10, HSE06 and DD-RSH-CAM put it 32%, 33% and 34% of the way up their gaps, and differ by 2% of the gap. These results aren't independent: the hybrids start from r²SCAN+rVV10's structures and spins, or from each other's, and try no other charge, and r²SCAN+rVV10 takes HSE06's band edges.", "formation_energy_from_the_elements_in_mid_gap": {"about": "The guest comes from its element at 0 K, and any atom that it replaces returns to its own, so no compound limits their chemical potentials. The Fermi level is in the middle of HSE06's gap, and each method has its own lowest charge there. The elements have r²SCAN's structures and magnetic orders in each method, but for weak moments and moves worth under 0.05 eV, and any change that r²SCAN found in a larger supercell is added in each. Unless it's noted otherwise, the r²SCAN and rev-vdW-DF2 values are VASP's, shifted by our DFT code's difference from it on single points in r²SCAN. The HSE06 value comes from the same code and supercells as its levels, with no dispersion forces. The rev-vdW-DF2 value comes from single points in VASP on r²SCAN's structures and spins, at each charge within 0.5 eV of the lowest in r²SCAN. HSE06's and rev-vdW-DF2's formation energies haven't been checked against measurements.", "r²SCAN+rVV10": {"program": "VASP, shifted towards our DFT code", "charge": -1, "energy_eV": -0.42}, "HSE06": {"program": "our DFT code", "charge": -1, "energy_eV": -0.64, "by_charge_with_fermi_level_at_valence_band_top_eV": {"+1": -0.94, "−1": 0.28}}, "rev-vdW-DF2": {"program": "VASP, shifted towards our DFT code", "charge": -1, "energy_eV": -0.22}, "agreement": {"on_the_sign": "they agree", "spread_eV": 0.42, "spread_as_percent_of_the_mean_size": 98}}, "explaining_quantities": {"about": "These are for the first supercell, and the charges that came out stable, except those whose energy is only an estimate. Each functional relaxes from the last one's structure, and stops once it's predicted to gain under 8 meV more (16 in r²SCAN, after its first step), so distances may be a few hundredths of an Å off its own minimum, or still the last one's. One k-point can split bonds that should be equal, by as much as 6% for a soft centre in a narrow gap, and so a splitting of that size doesn't show a real distortion. A guest's move off its site may be false too. Orbitals are Kohn–Sham ones at the supercell's one k-point, which misses the band edges, and count from that functional's own valence-band top with no correction for the cell's charge, so they aren't transition levels. The nearest atoms needn't all be bonded.", "host_band_edges_on_r²SCAN+rVV10's_structure_with_the_mean_potentials_aligned": {"r²SCAN+rVV10": {"valence_band_top_eV": 0.0, "conduction_band_bottom_eV": 1.45}, "HSE06": {"valence_band_top_eV": -0.23, "conduction_band_bottom_eV": 1.6}}, "host_static_permittivity_in_r²SCAN_principal_values": [11.1, 76.5, 126.2], "r²SCAN+rVV10": {"moments_and_shares": "within VASP's atomic spheres", "nearest_atoms_of_the_replaced_atom_Å": {"S": [2.53, 2.54, 2.55, 3.11, 3.13, 3.16]}, "by_charge": {"+1": {"nearest_atoms_Å": {"S": [2.32, 2.36, 2.38, 2.43, 3.28], "Sb": [3.46]}, "guest_off_its_site_Å": 0.77, "largest_move_of_a_host_atom_Å": 1.19, "the_cell's_moment_μB": 0, "highest_filled_orbital": {"eV": -0.07, "percent_on_the_guest": 0}, "lowest_empty_orbital": {"eV": 1.62, "percent_on_the_guest": 1}}, "-1": {"nearest_atoms_Å": {"S": [2.25, 2.27, 2.27, 3.66, 3.73], "Sb": [3.41]}, "guest_off_its_site_Å": 1.07, "largest_move_of_a_host_atom_Å": 0.18, "the_cell's_moment_μB": 0, "highest_filled_orbital": {"eV": -0.11, "percent_on_the_guest": 1}, "lowest_empty_orbital": {"eV": 1.82, "percent_on_the_guest": 0}}}}, "HSE06": {"moments_and_shares": "Hirshfeld's and Voronoi's, in our DFT code", "nearest_atoms_of_the_replaced_atom_Å": {"S": [2.51, 2.53, 2.53, 3.12]}, "by_charge": {"+1": {"nearest_atoms_Å": {"S": [2.33, 2.38, 2.39, 2.42]}, "guest_off_its_site_Å": 0.76, "largest_move_of_a_host_atom_Å": 1.15, "the_cell's_moment_μB": 0, "highest_filled_orbital": {"eV": -0.12, "percent_on_the_guest": 0}, "lowest_empty_orbital": {"eV": 2.1, "percent_on_the_guest": 1}}, "-1": {"nearest_atoms_Å": {"S": [2.27, 2.29, 2.29], "Sb": [3.46]}, "guest_off_its_site_Å": 1.02, "largest_move_of_a_host_atom_Å": 0.18, "the_cell's_moment_μB": 0, "highest_filled_orbital": {"eV": -0.16, "percent_on_the_guest": 1}, "lowest_empty_orbital": {"eV": 2.24, "percent_on_the_guest": 0}}}}, "DD-RSH-CAM": {"moments_and_shares": "Hirshfeld's and Voronoi's, in our DFT code", "nearest_atoms_of_the_replaced_atom_Å": {"S": [2.51, 2.53, 2.53, 3.12]}, "by_charge": {"+1": {"nearest_atoms_Å": {"S": [2.35, 2.39, 2.44, 2.46]}, "guest_off_its_site_Å": 0.76, "largest_move_of_a_host_atom_Å": 1.18, "the_cell's_moment_μB": 0, "highest_filled_orbital": {"eV": -0.13, "percent_on_the_guest": 0}, "lowest_empty_orbital": {"eV": 2.06, "percent_on_the_guest": 1}}, "-1": {"nearest_atoms_Å": {"S": [2.3, 2.32, 2.32], "Sb": [3.5]}, "guest_off_its_site_Å": 0.98, "largest_move_of_a_host_atom_Å": 0.19, "the_cell's_moment_μB": 0, "highest_filled_orbital": {"eV": -0.17, "percent_on_the_guest": 0}, "lowest_empty_orbital": {"eV": 2.23, "percent_on_the_guest": 0}}}}}, "structure": {"host": {"relaxed_in": "r²SCAN+rVV10", "relaxed_by": "our DFT code", "cell": {"a": 11.467, "b": 3.841, "c": 11.223}, "sites": [["Sb", "4c", 0.029, 0.25, 0.1735], ["Sb", "4c", 0.3524, 0.25, 0.9652], ["S", "4c", 0.0497, 0.25, 0.6223], ["S", "4c", 0.2047, 0.25, 0.3092], ["S", "4c", 0.3759, 0.25, 0.561]], "starting_structure": "a calculated one from the Materials Project"}, "defect_in_r²SCAN+rVV10": {"supercell_vectors_Å": [[0.0, 0.0, -11.223], [0.0, -11.467, 0.0], [-11.522, 0.0, 0.0]], "the_16_nearest_atoms_from_the_guest_by_charge_Å": {"+1": [["S", -1.76, 1.49, -0.2], ["S", 1.7, 1.38, 0.89], ["S", -0.43, -1.32, 1.93], ["S", 0.99, -0.57, -2.15], ["S", -1.05, 2.51, -1.84], ["Sb", 3.44, 0.18, -0.34], ["S", -0.55, -3.42, -0.68], ["Sb", 1.45, -0.29, 3.24], ["Sb", 1.24, 1.53, -3.36], ["S", -2.54, -0.6, -2.93], ["S", 3.32, -1.53, 2.06], ["Sb", -4.32, 0.26, -0.83], ["Sb", -0.53, 4.01, 1.83], ["Sb", -2.52, -0.3, 3.65], ["Sb", 1.39, -4.1, 1.06], ["S", 3.37, 2.28, -1.91]], "-1": [["S", -0.01, 1.1, -1.96], ["S", -1.99, 0.02, 1.09], ["S", 1.99, 0.0, 1.09], ["Sb", 0.0, 2.71, 2.08], ["S", -0.02, -2.84, 2.32], ["S", 1.88, -1.92, -2.59], ["S", -1.9, -1.92, -2.59], ["Sb", -3.8, -1.02, -0.29], ["Sb", 3.81, -1.02, -0.29], ["Sb", -1.92, 0.33, -3.59], ["Sb", 1.91, 0.33, -3.59], ["S", 1.9, 3.79, 0.27], ["S", -1.92, 3.79, 0.27], ["S", 3.8, 0.99, -1.82], ["S", -3.81, 1.0, -1.83], ["Sb", 1.88, -1.74, 3.57]]}}}, "notes": {"on all the methods": ["Charges from +1 to −1 were calculated, in a supercell of 60 atoms whose images lie 11.2 Å apart. There, at one mean-value k-point, away from Γ, VASP relaxed 53 defect structures with PBEsol, and then, with r²SCAN+rVV10, the best at each charge that the defect held. A relaxation stops, often at its first step in the second functional, once it is predicted to gain under 4 meV more in the first or 8 meV in the second (16 after its first step), and that gain is counted. One that runs out of steps may have up to 50 meV left. The size correction (after Kumagai and Oba) uses a static permittivity of 11 to 126 by axis. Of the structures in PBEsol, 24 began from random distortions on the reported site, at charges of +1 and −1, and nine of these came to no usable end. Where PBEsol left other forms near the best there, the lowest few were relaxed in r²SCAN+rVV10 too. Last, three in PBEsol began from the best structure of a nearby charge. That stage found no clearly lower state that is counted. Each of two sites of Sb had its own search through the charges. The numbers here are for the site Sb1, on which the defect costs least in r²SCAN+rVV10, to within 0.05 eV, at a charge of +1.", "The levels on the other site are only for information, and are from r²SCAN+rVV10's energies in the first supercell, counted from HSE06's valence-band top. On Sb2 it costs 0.01 eV more in mid-gap, and has (+1/−1) at 0.43 eV.", "This Zn has no valence electron left to give once the defect's charge is −1, so at +1 the further holes are on the host's atoms.", "Only the nearest neighbours are listed, so longer bonds may be left out.", "An element's sites are numbered in the order in which the structure lists them.", "Every value leaves out spin–orbit coupling, which in r²SCAN+rVV10 narrows the host's gap by 0.06 eV (4%).", "The host was relaxed with its symmetry kept. On a coarser k-mesh that both codes took, VASP's gap with the supercell's PAW files differs from our DFT code's in HSE06 by −0.042 eV (−2.3%), and in DD-RSH-CAM by −0.082 eV (−4.5%). The conduction-band bottom is set by our DFT code's gap, so depths below it from VASP's cells would change by as much against VASP's own.", "DD-RSH-CAM's share of exact exchange comes from the electronic permittivity in r²SCAN, and wasn't made self-consistent. Fitted to the screening in the random-phase approximation on r²SCAN's bands, its inverse range is 1.24 Å⁻¹.", "The search can still miss a lower structure. In 91 settled defects of a random sample, twelve further random starting structures at each charge that they held lowered the least energy at some Fermi level by over 0.1 eV in 11, in r²SCAN's first supercell. The median of those falls was 0.4 eV (17% of the gap), and the largest 1.9 eV. Counting unstable charges too, 27 of 424 states fell by over 0.1 eV. This record's values include no such further random structures.", "To scale any error here, 0.1 eV is 5.5% of this crystal's gap in HSE06. The tests and other runs of ours that the methods' notes cite mostly used earlier builds of the programs."], "on r²SCAN+rVV10": ["Aligned by the mean electrostatic potential, HSE06's valence-band top lies 0.23 eV below r²SCAN+rVV10's, and its conduction-band bottom 0.15 eV above r²SCAN+rVV10's, whose gap is 1.45 eV with the supercell's settings. Unless it is said below, a deep level stays put while those edges move, so its depth changes by that edge's shift.", "With r²SCAN+rVV10, VASP also relaxed the states that are stable or nearly so in a larger supercell, of 120 atoms whose images lie 16.0 Å apart, and corrected them likewise. That changed their energies by −0.14 eV at +1, −0.21 eV at 0 and 0.00 eV at −1. In that cell they and the perfect crystal were last relaxed with four k-points in place of one, which by itself changed their energies by up to 0.02 eV. The results include those changes, while the structures are the first cell's. Any other charge takes the change of the nearest one that was repeated. Counting from the valence-band top, the first cell alone gave (+1/−1) at 0.51 eV.", "The level (+1/−1) takes more than one electron at once (negative U), and there the charge 0 lies 0.58 eV higher by a hydrogen-like estimate.", "At a charge of −1, it has 3 S at 2.26 Å, where Sb had 3 S at 2.54 Å, and lies 1.1 Å off the site. At a charge of +1, it has 4 S at 2.32 to 2.43 Å, where Sb had 3 S at 2.54 Å (of which 1 S is now 3.28 Å away), and lies 0.8 Å off the site, and one S atom has moved 1.2 Å towards the defect's site, and two S have formed a bond of 2.06 Å.", "With the Fermi level less than 0.18 eV below the conduction-band bottom its energy is below zero, so it would form until it had pushed the Fermi level back.", "The chemical potentials rest on energies at 0 K in r²SCAN+rVV10, by our DFT code, of the elements, the host and any competing phases, each relaxed within its symmetry and searched for lower magnetic states in small cells. Those phases were picked from lists of known and predicted crystals by earlier calculations and learned potentials' estimates, so one may have been missed. Unmeasured cells that seem to be only the host with a little of the guest weren't counted."], "on HSE06": ["Our DFT code then relaxed the perfect cell and three of the defect's structures in HSE06, on the same lattice but without dispersion forces. The perfect cell's atoms moved by up to 0.03 Å, which gained 0.14 eV, and the defect's structures were given the same moves beforehand. The valence-band top and the gap of 1.84 eV are HSE06's by our DFT code for the crystal's own cell, whose atoms were relaxed likewise, but on a k-mesh and with its symmetry kept. That widened the gap by 0.01 eV.", "At each structure's end our DFT code searched for a lower electronic state, with the net spin free. The atoms were held in that search, so it can miss a state that is lower only once they have moved. For the states that count it found none more than 0.03 eV lower.", "With r²SCAN+rVV10, VASP also relaxed the states that are stable or nearly so in a larger supercell, of 120 atoms whose images lie 16.0 Å apart, and corrected them likewise. That changed their energies by −0.14 eV at +1, −0.21 eV at 0 and 0.00 eV at −1. In that cell they and the perfect crystal were last relaxed with four k-points in place of one, which by itself changed their energies by up to 0.02 eV. HSE06 wasn't run in that cell, and its energies at those charges are given the same changes. Any other charge takes the change of the nearest one that was repeated.", "As the Fermi level rises through the gap, the defect's charge goes from +1 to −1. (+1/−1) lies 0.61 eV above the valence-band top and 1.23 eV below the conduction-band bottom. It takes more than one electron at once (negative U), and there the charge 0 lies 0.61 eV higher by a hydrogen-like estimate.", "Counting from the valence-band top, the study from r²SCAN+rVV10's energies, in HSE06's gap of 1.83 eV on r²SCAN's structure, has (+1/−1) at 0.58 eV.", "At a charge of −1, it has 3 S at 2.28 Å, where Sb had 3 S at 2.50 to 2.53 Å, and lies 1.0 Å off the site. At a charge of +1, it has 4 S at 2.33 to 2.42 Å, where Sb had 3 S at 2.50 to 2.53 Å (of which 1 S is now 3.27 Å away), and lies 0.8 Å off the site, and one S atom has moved 1.2 Å towards the defect's site, and two S have formed a bond of 2.06 Å.", "The defect's own relaxation in HSE06 gained 0.06 eV at +1, 0.12 eV at 0 and 0.02 eV at −1."], "on DD-RSH-CAM": ["Our DFT code then relaxed the perfect cell and three of the defect's structures in DD-RSH-CAM, on the same lattice but without dispersion forces. The perfect cell's atoms moved by up to 0.03 Å, which gained 0.10 eV, and the defect's structures were given the same moves beforehand. The valence-band top and the gap of 1.81 eV are DD-RSH-CAM's by our DFT code for the crystal's own cell, whose atoms were relaxed likewise, but on a k-mesh and with its symmetry kept. That widened the gap by 0.01 eV. DD-RSH-CAM's share of exact exchange falls from 100% at short range to 9% at long range, which is the inverse of the crystal's electronic permittivity, and is half way between at 0.4 Å.", "At each structure's end our DFT code searched for a lower electronic state, with the net spin free. The atoms were held in that search, so it can miss a state that is lower only once they have moved. For the states that count it found none more than 0.03 eV lower.", "With r²SCAN+rVV10, VASP also relaxed the states that are stable or nearly so in a larger supercell, of 120 atoms whose images lie 16.0 Å apart, and corrected them likewise. That changed their energies by −0.14 eV at +1, −0.21 eV at 0 and 0.00 eV at −1. In that cell they and the perfect crystal were last relaxed with four k-points in place of one, which by itself changed their energies by up to 0.02 eV. DD-RSH-CAM wasn't run in that cell, and its energies at those charges are given the same changes. Any other charge takes the change of the nearest one that was repeated.", "As the Fermi level rises through the gap, the defect's charge goes from +1 to −1. (+1/−1) lies 0.61 eV above the valence-band top and 1.20 eV below the conduction-band bottom. It takes more than one electron at once (negative U), and there the charge 0 lies 0.60 eV higher by a hydrogen-like estimate.", "Counting from the valence-band top, the study from r²SCAN+rVV10's energies, in HSE06's gap of 1.8 eV, has (+1/−1) at 0.58 eV. That puts (+1/−1) 1.25 eV below HSE06's conduction-band bottom.", "At a charge of −1, it has 3 S at 2.31 Å, where Sb had 3 S at 2.50 to 2.53 Å, and lies 1.0 Å off the site. At a charge of +1, it has 4 S at 2.35 to 2.46 Å, where Sb had 3 S at 2.50 to 2.53 Å (of which 1 S is now 3.28 Å away), and lies 0.8 Å off the site, and one S atom has moved 1.2 Å towards the defect's site, and two S have formed a bond of 2.06 Å.", "The defect's own relaxation in DD-RSH-CAM gained 0.05 eV at +1, 0.09 eV at 0 and 0.05 eV at −1."]}, "run_times": ["HSE06 single point, with a search for lower states, in our DFT code (60 atoms): 141 s on 8 vCPUs (AMD EPYC).", "HSE06 relaxation, with a search for lower states, in our DFT code, 4 runs (60 atoms): 411 to 909 s each on 8 vCPUs (AMD EPYC, Intel Xeon).", "HSE06 band edges of the host in our DFT code, 2 runs (20 atoms): 21 to 49 s each on 16 vCPUs (AMD EPYC, Intel Xeon).", "HSE06 relaxation of the host's own cell in our DFT code (20 atoms): 162 s on 8 vCPUs (Intel Xeon).", "DD-RSH-CAM single point, with a search for lower states, in our DFT code (60 atoms): 539 s on 8 vCPUs (Intel Xeon).", "DD-RSH-CAM relaxation, with a search for lower states, in our DFT code, 4 runs (60 atoms): 228 to 2,046 s each on 8 vCPUs (AMD EPYC, Intel Xeon).", "DD-RSH-CAM band edges of the host in our DFT code, 2 runs (20 atoms): 25 to 55 s each on 16 vCPUs (AMD EPYC, Intel Xeon).", "DD-RSH-CAM relaxation of the host's own cell in our DFT code (20 atoms): 129 s on 8 vCPUs (AMD EPYC).", "HSE06 single point of a reference in our DFT code, 2 runs (2 atoms): 15 to 18 s each on 8 vCPUs (AMD EPYC).", "r²SCAN+rVV10 single point, with a search for lower states, in our DFT code, 3 runs (60 atoms): 96 to 120 s each on 8 vCPUs (Intel Xeon).", "r²SCAN+rVV10 single point of a reference in our DFT code, 2 runs (2 atoms): 5 to 6 s each on 8 vCPUs (AMD EPYC, Intel Xeon)."]}